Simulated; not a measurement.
{"formula": "YbIn3", "space_group": "Pm-3m", "property": "sound speeds, the Debye temperature, and rough estimates of the thermal conductivity", "method": {"name": "Christoffel's equation for sound, starting from the crystal as relaxed in PBE+D3", "program": "dft", "run_in": "PBE+D3", "by_quantity": ["Debye temperature, longitudinal speed of sound, transverse speed of sound: PBE+D3, from the elastic constants"], "in_general": "The elastic constants, from strained cells in the ground state's own method, give the speeds and the Debye temperature. Cahill's model gives the conductivity of a glass, and Slack's formula a rough one for the crystal, with no scattering calculated and the anharmonicity guessed from Poisson's ratio. In our test on 51 measured crystals, with r²SCAN's elastic constants, Slack's was typically off by a factor of 2.6, either way. The ground state's own program gives the stresses. Our own scripts fit the elastic constants to them, and apply the published formulas."}, "values": {"longitudinal_sound_speed_of_a_polycrystal_in_km/s": 3.27, "shear_sound_speed_of_a_polycrystal_in_km/s": 1.93, "Debye_mean_of_the_sound_speeds_in_km/s": 2.13, "highest_sound_speed_in_any_direction_in_km/s": 3.38, "lowest_sound_speed_in_any_direction_in_km/s": 1.73, "acoustic_impedance_of_a_polycrystal_in_MRayl": 29.2, "Debye_temperature_from_the_elastic_constants_in_K": 220, "least_lattice_thermal_conductivity_at_300_K_by_Cahill's_model_in_W/(m_K)": 0.46, "lattice_thermal_conductivity_at_300_K_by_Slack's_formula_in_W/(m_K)": null}, "structure": {"cell": {"a": 4.581}, "sites": [["Yb", "1a", 0, 0, 0], ["In", "3c", 0, 0.5, 0.5]], "relaxed_in": "PBE+D3", "starting_structure": "a measured one from the Crystallography Open Database"}, "notes_on_the_results": {"notes": ["Sound, from the elastic constants by the DFT code's PBE+D3: in a polycrystal 3.27 km/s lengthwise and 1.93 in shear, from a bulk modulus of 51.1 GPa, a shear modulus of 33.2 GPa and a density of 8.94 g/cm³. Its acoustic impedance is 29.2 MRayl.", "The three waves' speeds in km/s are 3.12, 2.07 and 2.07 along a. Over all directions they range from 1.73 to 3.38.", "Debye temperature: 220 K, from a mean speed of 2.13 km/s, which is over the single crystal's directions and weights the slowest waves most.", "Cahill's model gives 0.46 W/(m K) at 300 K for the conductivity that its lattice would have as a glass, which is roughly the least that it could have.", "In PBE+D3 it is a metal, whose electrons carry and scatter heat, so Slack's estimate is left out."]}, "run_times": {"this_calculation": ["PBE+D3 relaxation in a fixed cell for the elastic constants, 2 runs (4 atoms, 16×16×16 k-mesh, 1 step): 7 to 8 s each on 16 vCPUs (AMD EPYC)."]}}